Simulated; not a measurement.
{"material": "amorphous SiO₂/largely crystalline HfO₂ with an oxide layer of 75% Ca and 25% W", "family": "dipole layers between amorphous silica and largely crystalline hafnia", "design": {"dopant": "W", "codopant": "Ca", "share": 75}, "added_cations_1e14_per_cm2": {"Ca": 5.44, "W": 1.81}, "method": "Learned potentials made this structure. NEP89 quenched the two films, and PET-MAD relaxed them, and then, with every mass set to 25 u, melted the middle of the stack at 5000 K, held it at 3200 K for 4.5 ps, cooled it to 1400 K in 9 ps and then to 100 K, and relaxed it. r²SCAN at 500 eV (PAW, Γ point, dipole correction) then relaxed it for up to 12 steps, towards 0.12 eV/Å. Atoms tagged 0 stayed where the potentials put them, and those tagged 2 moved as one body. The undoped stacks' and crystalline oxides' values were calculated beforehand in the DFT code, with the same PAW files. A threshold shift is the vacuum step of a blank, which is the same stack with a layer of HfO₂, less this stack's.", "check_against_measurements": "This method missed its check: for six elements, differences between mean shifts were 0.32 V off, where 0.25 was allowed and predicting no change gives 0.44. That supports a large change's direction, and not its size. The other quantities are unchecked. No measured shift was compared for Ca. No measured shift was compared for W.", "limits": "There is no silicon channel, gate metal or fixed charge, and the layer was put at the interface by hand. The potentials have no explicit long-range electrostatics. PET-MAD's energies favour large dipoles more than r²SCAN's do, so it probably exaggerates differences between layers. The slab's free faces can set its gap. The melt's height is fixed by an assumed volume for each oxide, which the added thickness mostly repeats.", "note": "This is one small glass. Its step scatters from glass to glass by 0.6 to 1.2 V, depending on the layer, so only the mean of many is a prediction. A state's shares are as the DFT code divides it among the atoms, and another division would give other shares.", "zero_of_the_shifts": "The blank only adds HfO₂ to HfO₂, which should shift nothing, yet its vacuum step lies 0.26 ± 0.05 V from that of the stack with no layer, for an unknown cause. So the zero of these shifts is unsure by about that much, and those from the blank were mostly more negative than the measured ones.", "threshold_shift_of_all_cells_V": {"mean": -0.67, "standard_error": 0.084, "cells": 128, "mean_from_the_stack_with_no_layer": -0.406}, "r2SCAN": {"vacuum_step_hafnia_less_silica_eV": -0.987, "slab_gap_eV": 3.485, "highest_filled_state_shares": {"Si": 0.03, "O": 0.94, "Hf": 0.01, "W": 0.0, "Ca": 0.01}, "lowest_empty_state_shares": {"Si": 0.01, "O": 0.38, "Hf": 0.08, "W": 0.53, "Ca": 0.01}, "threshold_shift_V": -0.619, "largest_force_left_eV_per_angstrom": 0.07, "dopants": {"Ca": {"effective_coordination_number": 4.85, "oxygen_bond_angstrom": 2.337, "share_of_its_oxygens_on_Si": 0.61, "share_of_its_oxygens_on_Hf": 0.39}, "W": {"effective_coordination_number": 4.42, "oxygen_bond_angstrom": 1.827, "share_of_its_oxygens_on_Si": 0.2, "share_of_its_oxygens_on_Hf": 0.5}}, "Si_O_Si_bridges": 42, "oxygens_on_one_Si": 12, "O_O_bonds": 0}, "structure_from_the_learned_potentials": {"cell_angstrom": [10.5, 10.5, 29.0], "elements": "Si Si O O Si O O Si O Si Si Si O O O O Si Si O O O O Si O O O O O Si O Si O O O O O Si O Si O Si O O O O O O O O O Si O Si Si Si Si O Si O O O O O Si Si O O O O O O Si O Hf O Hf O O O O O O O O O Hf O Hf Hf O O O O O O Hf Hf O Hf Hf O O O O O O Hf Hf O Hf Hf Hf O O Hf O Hf O O Hf O Hf O O Hf Hf O Hf O O O O O O Hf O O O O Hf O Hf O O W O Ca O Ca O O Ca Ca Ca W O O O O O O O Ca O", "tags": "01100001000110100010110101011010010101101011100000010111000111101101010122212111112121121221121211112112222111212221222222221211222111221122111111111111111111111111", "positions_angstrom": [[4.136, 7.156, 6.24], [7.686, 0.461, 11.17], [7.435, 1.636, 10.047], [8.192, 3.64, 8.559], [0.783, 10.255, 5.892], [3.46, 0.611, 8.924], [5.888, 6.121, 8.459], [3.857, 6.525, 11.56], [10.328, 5.417, 7.837], [1.398, 2.364, 6.386], [1.23, 7.497, 5.811], [5.481, 5.797, 14.139], [8.214, 9.545, 10.554], [1.045, 3.868, 5.962], [2.855, 2.766, 10.242], [9.166, 0.664, 8.757], [3.33, 0.616, 7.317], [4.938, 7.411, 8.856], [4.823, 6.662, 12.841], [4.761, 0.127, 6.778], [4.475, 9.744, 14.352], [6.796, 8.876, 13.715], [5.347, 4.935, 7.437], [3.251, 0.475, 11.667], [4.253, 4.158, 8.346], [5.022, 6.462, 15.554], [7.31, 9.97, 6.993], [2.576, 7.464, 11.905], [9.088, 8.204, 10.782], [4.71, 5.647, 6.121], [8.335, 2.976, 10.021], [0.608, 2.029, 7.767], [0.932, 1.259, 5.257], [1.14, 0.761, 10.057], [3.703, 7.352, 7.799], [3.451, 5.109, 10.888], [5.804, 9.42, 7.062], [5.464, 3.43, 10.634], [7.836, 7.618, 13.528], [8.168, 1.87, 6.612], [0.02, 1.472, 9.151], [9.794, 10.191, 6.489], [8.932, 1.044, 12.062], [6.31, 0.416, 11.957], [0.519, 5.807, 12.193], [0.265, 6.257, 5.368], [1.03, 7.616, 7.441], [5.348, 8.243, 5.994], [2.071, 10.156, 6.911], [5.714, 8.797, 8.565], [7.937, 3.423, 6.985], [10.006, 2.734, 10.04], [8.584, 0.428, 7.236], [2.736, 1.094, 10.291], [4.125, 3.843, 9.97], [1.056, 7.052, 11.417], [6.418, 3.913, 6.808], [10.377, 4.962, 6.275], [2.784, 7.264, 5.384], [4.635, 7.447, 10.435], [0.094, 8.377, 11.392], [8.251, 3.585, 11.538], [10.388, 2.958, 13.153], [0.256, 6.779, 8.606], [5.969, 9.622, 14.98], [8.206, 7.44, 11.945], [2.973, 2.084, 6.687], [9.395, 7.456, 9.324], [0.846, 8.879, 5.041], [1.285, 6.58, 9.824], [8.918, 4.305, 6.03], [8.914, 2.554, 12.708], [3.53, 0.277, 23.895], [10.15, 7.274, 22.431], [6.016, 2.025, 22.131], [8.361, 5.715, 19.703], [6.013, 5.524, 22.138], [4.238, 7.24, 20.307], [2.464, 0.622, 19.172], [0.216, 7.596, 16.446], [8.894, 10.324, 15.63], [0.696, 9.524, 14.06], [0.764, 9.023, 22.139], [9.775, 5.494, 18.18], [0.762, 5.525, 22.144], [0.417, 7.308, 18.435], [9.902, 3.82, 20.29], [2.237, 2.025, 23.523], [7.917, 1.882, 15.797], [8.778, 3.773, 23.9], [8.739, 2.03, 21.936], [7.196, 5.928, 17.752], [4.614, 8.739, 18.176], [3.492, 2.032, 21.939], [4.928, 2.286, 18.148], [10.149, 3.774, 22.428], [3.781, 2.062, 19.775], [1.682, 8.724, 19.098], [0.693, 3.956, 18.703], [8.628, 1.984, 19.681], [6.014, 9.024, 22.136], [6.367, 8.738, 16.302], [7.469, 3.846, 19.542], [3.49, 9.022, 21.942], [3.528, 3.774, 23.898], [8.736, 5.524, 21.943], [2.236, 5.523, 23.528], [3.543, 9.119, 19.77], [7.218, 3.76, 16.207], [8.445, 9.062, 19.934], [2.235, 9.023, 23.526], [0.647, 0.109, 18.572], [8.778, 0.277, 23.89], [8.777, 7.274, 23.901], [7.485, 9.023, 23.524], [9.882, 7.205, 20.244], [10.153, 0.275, 22.423], [6.337, 3.773, 23.949], [3.487, 5.524, 21.941], [7.486, 2.025, 23.52], [3.527, 7.274, 23.896], [4.902, 0.275, 22.425], [6.339, 0.276, 23.949], [1.087, 3.773, 23.955], [3.554, 5.381, 19.792], [7.484, 5.523, 23.526], [4.718, 5.351, 18.147], [6.254, 3.843, 17.928], [1.09, 0.275, 23.949], [1.087, 7.276, 23.959], [6.336, 7.275, 23.952], [1.465, 3.526, 16.844], [7.446, 0.238, 19.754], [9.646, 9.066, 18.329], [4.899, 3.774, 22.424], [8.739, 9.02, 21.941], [0.9, 10.216, 16.591], [1.791, 5.861, 18.864], [0.765, 2.026, 22.136], [4.899, 7.272, 22.425], [9.975, 0.254, 20.311], [5.597, 7.122, 17.318], [7.308, 7.445, 19.793], [4.784, 3.819, 20.354], [0.775, 3.31, 15.165], [5.161, 4.291, 13.909], [8.741, 5.722, 15.892], [9.065, 7.798, 14.554], [1.127, 3.886, 11.552], [7.115, 6.229, 14.047], [2.174, 2.595, 14.267], [2.53, 0.347, 13.912], [5.983, 0.203, 17.951], [5.786, 2.64, 12.661], [10.265, 9.189, 15.5], [7.652, 1.877, 17.842], [0.201, 4.954, 14.948], [9.915, 2.255, 15.695], [7.806, 2.552, 13.863], [10.335, 2.018, 18.488], [6.338, 0.644, 15.496], [2.344, 3.53, 19.704], [4.898, 9.306, 12.133], [4.712, 0.252, 20.29]]}, "structure_after_r2SCAN": {"cell_angstrom": [10.5, 10.5, 29.0], "elements": "Si Si O O Si O O Si O Si Si Si O O O O Si Si O O O O Si O O O O O Si O Si O O O O O Si O Si O Si O O O O O O O O O Si O Si Si Si Si O Si O O O O O Si Si O O O O O O Si O Hf O Hf O O O O O O O O O Hf O Hf Hf O O O O O O Hf Hf O Hf Hf O O O O O O Hf Hf O Hf Hf Hf O O Hf O Hf O O Hf O Hf O O Hf Hf O Hf O O O O O O Hf O O O O Hf O Hf O O W O Ca O Ca O O Ca Ca Ca W O O O O O O O Ca O", "tags": "01100001000110100010110101011010010101101011100000010111000111101101010122212111112121121221121211112112222111212221222222221211222111221122111111111111111111111111", "positions_angstrom": [[4.136, 7.156, 6.24], [7.59, 0.395, 11.07], [7.368, 1.591, 9.958], [8.192, 3.64, 8.559], [0.783, 10.255, 5.892], [3.46, 0.611, 8.924], [5.888, 6.121, 8.459], [3.763, 6.487, 11.515], [10.328, 5.417, 7.837], [1.398, 2.364, 6.386], [1.23, 7.497, 5.811], [5.331, 5.652, 14.049], [8.154, 9.486, 10.474], [1.045, 3.868, 5.962], [2.745, 2.756, 10.182], [9.166, 0.664, 8.757], [3.33, 0.616, 7.317], [4.938, 7.411, 8.856], [4.705, 6.588, 12.802], [4.761, 0.127, 6.778], [4.282, 9.52, 14.27], [6.605, 8.678, 13.606], [5.347, 4.935, 7.437], [3.206, 0.514, 11.675], [4.253, 4.158, 8.346], [4.981, 6.311, 15.488], [7.31, 9.97, 6.993], [2.5, 7.445, 11.881], [9.007, 8.14, 10.72], [4.71, 5.647, 6.121], [8.3, 2.918, 9.985], [0.608, 2.029, 7.767], [0.932, 1.259, 5.257], [1.119, 0.707, 10.034], [3.703, 7.352, 7.799], [3.388, 5.082, 10.824], [5.804, 9.42, 7.062], [5.328, 3.28, 10.655], [7.668, 7.444, 13.396], [8.168, 1.87, 6.612], [0.016, 1.466, 9.147], [9.794, 10.191, 6.489], [8.819, 0.999, 11.976], [6.211, 0.3, 11.841], [0.489, 5.721, 12.162], [0.265, 6.257, 5.368], [1.03, 7.616, 7.441], [5.348, 8.243, 5.994], [2.071, 10.156, 6.911], [5.714, 8.797, 8.565], [7.937, 3.423, 6.985], [9.979, 2.701, 10.053], [8.584, 0.428, 7.236], [2.699, 1.088, 10.273], [4.052, 3.799, 9.949], [0.984, 6.996, 11.41], [6.418, 3.913, 6.808], [10.377, 4.962, 6.275], [2.784, 7.264, 5.384], [4.569, 7.429, 10.418], [-0.014, 8.29, 11.386], [8.137, 3.557, 11.467], [10.144, 2.945, 13.136], [0.256, 6.779, 8.606], [5.784, 9.402, 14.879], [8.081, 7.335, 11.821], [2.973, 2.084, 6.687], [9.368, 7.429, 9.266], [0.846, 8.879, 5.041], [1.269, 6.584, 9.82], [8.918, 4.305, 6.03], [8.707, 2.502, 12.629], [3.216, 0.072, 23.643], [9.836, 7.069, 22.179], [5.702, 1.82, 21.879], [8.094, 5.489, 19.405], [5.7, 5.319, 21.886], [3.978, 7.041, 20.062], [2.195, 0.415, 18.915], [0.167, 7.488, 16.233], [8.734, 10.203, 15.389], [0.517, 9.336, 13.847], [0.451, 8.818, 21.887], [9.544, 5.287, 17.918], [0.448, 5.32, 21.892], [0.181, 7.102, 18.187], [9.617, 3.644, 20.042], [1.923, 1.82, 23.271], [7.702, 1.675, 15.626], [8.464, 3.568, 23.648], [8.425, 1.825, 21.684], [7.014, 5.595, 17.552], [4.33, 8.555, 17.966], [3.178, 1.827, 21.687], [4.619, 2.078, 17.9], [9.836, 3.57, 22.176], [3.485, 1.863, 19.528], [1.381, 8.534, 18.902], [0.441, 3.75, 18.483], [8.352, 1.788, 19.46], [5.701, 8.819, 21.884], [6.209, 8.582, 16.228], [7.19, 3.63, 19.349], [3.176, 8.818, 21.69], [3.214, 3.569, 23.646], [8.422, 5.319, 21.691], [1.922, 5.318, 23.276], [3.249, 8.932, 19.536], [6.919, 3.536, 15.986], [8.191, 8.86, 19.649], [1.922, 8.818, 23.274], [0.382, -0.079, 18.322], [8.465, 0.072, 23.638], [8.463, 7.07, 23.649], [7.171, 8.818, 23.272], [9.543, 7.021, 19.973], [9.839, 0.07, 22.171], [6.023, 3.568, 23.697], [3.173, 5.319, 21.689], [7.173, 1.82, 23.268], [3.213, 7.069, 23.644], [4.589, 0.07, 22.173], [6.026, 0.072, 23.697], [0.773, 3.568, 23.703], [3.287, 5.184, 19.552], [7.171, 5.318, 23.274], [4.5, 5.185, 17.955], [5.978, 3.615, 17.712], [0.776, 0.071, 23.697], [0.773, 7.072, 23.707], [6.023, 7.07, 23.7], [1.341, 3.205, 16.713], [7.186, 0.03, 19.526], [9.395, 8.883, 18.028], [4.585, 3.569, 22.172], [8.425, 8.816, 21.689], [0.737, 10.119, 16.339], [1.538, 5.656, 18.618], [0.451, 1.821, 21.884], [4.586, 7.067, 22.173], [9.699, 0.032, 20.062], [5.474, 6.96, 17.298], [6.976, 7.307, 19.303], [4.503, 3.608, 20.102], [0.599, 3.16, 15.046], [4.909, 4.173, 13.79], [8.465, 5.392, 15.674], [8.879, 7.619, 14.448], [1.115, 3.76, 11.679], [6.977, 6.023, 13.865], [1.959, 2.452, 14.057], [2.348, 0.162, 13.939], [5.687, 0.017, 17.776], [5.464, 2.407, 12.659], [10.089, 9.026, 15.29], [7.352, 1.701, 17.646], [0.124, 4.84, 14.932], [9.662, 2.208, 15.592], [7.549, 2.417, 13.725], [10.052, 1.822, 18.279], [6.128, 0.448, 15.309], [2.058, 3.342, 19.515], [4.752, 9.242, 12.046], [4.429, 0.061, 20.041]]}, "run_times": ["melt and quench of 2 cells with the learned potential PET-MAD, 64 runs (164 atoms): 2,000 to 4,723 s each on 4 vCPUs (AMD EPYC, Intel Xeon).", "r²SCAN relaxation, 128 runs (164 atoms): 108 to 701 s each on 16 vCPUs (AMD EPYC, Intel Xeon).", "HSE06 single point, 4 runs (164 atoms): 412 to 460 s each on 16 vCPUs (AMD EPYC)."]}